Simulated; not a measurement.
{"formula": "YZnInTe3", "space_group": "Pnma", "property": "infrared spectrum", "method": {"name": "r²SCAN+rVV10, from the harmonic vibrations at Γ and the Born charges, with the response to a field in r²SCAN", "program": "dft", "known_error": "In our tests of r²SCAN on 200 measured infrared and Raman lines of 41 crystals, half of the frequencies were within 1.6% and nine in ten within 7%, soft ones worst, but no intensity was compared with a measurement."}, "notes": ["By symmetry, the optical modes are 12Ag + 6B1g + 12B2g + 6B3g, seen in Raman spectra alone; 11B1u + 5B2u + 11B3u, seen in infrared spectra alone; and 6Au, seen in neither.", "Only a few kinds of bond are examined in naming a mode's motion, so it may also stretch others.", "The lines are at their harmonic, transverse frequencies. Stability away from Γ wasn't calculated. Intensities are areas, averaged over directions and for a mole of the formula as it's written. A relative one has the largest as 100, and is null where symmetry forbids the line. Brackets give the direction of the field that is absorbed. Only the main shares of the kinetic energy are given.", "The values leave out spin–orbit coupling.", "The remaining notes are on the crystal's structure and ground state.", "Without spin–orbit coupling, a narrow gap in r²SCAN+rVV10 of a compound of Sb, Te, Hg or Tl can be too wide as well as too narrow."], "caution": "Some of these results are doubtful; see the notes after them.", "values": {"infrared_active_lines": 27, "strongest_line_cm-1": 129, "its_intensity_km_per_mol": 409, "total_intensity_km_per_mol": 1344, "highest_polar_longitudinal_frequency_cm-1": 207, "lines": [{"frequency_cm-1": 15, "symmetry": "Ag", "relative_intensity": null, "raman_active": true, "kinetic_energy": "Te 52%, In 29%"}, {"frequency_cm-1": 28, "symmetry": "B3u (∥ a)", "relative_intensity": 3, "raman_active": false, "kinetic_energy": "In 45%, Te 36%, Y 16%"}, {"frequency_cm-1": 30, "symmetry": "B3g", "relative_intensity": null, "raman_active": true, "kinetic_energy": "In 90%"}, {"frequency_cm-1": 30, "symmetry": "B1g", "relative_intensity": null, "raman_active": true, "kinetic_energy": "In 47%, Te 38%"}, {"frequency_cm-1": 31, "symmetry": "Ag", "relative_intensity": null, "raman_active": true, "kinetic_energy": "Te 42%, In 33%, Y 18%"}, {"frequency_cm-1": 34, "symmetry": "B1g", "relative_intensity": null, "raman_active": true, "kinetic_energy": "In 49%, Te 34%"}, {"frequency_cm-1": 34, "symmetry": "Au", "relative_intensity": null, "raman_active": false, "kinetic_energy": "In 98%"}, {"frequency_cm-1": 37, "symmetry": "B2u (∥ b)", "relative_intensity": 22, "raman_active": false, "kinetic_energy": "In 79%, Te 15%"}, {"frequency_cm-1": 37, "symmetry": "B1u (∥ c)", "relative_intensity": 1, "raman_active": false, "kinetic_energy": "In 93%"}, {"frequency_cm-1": 41, "symmetry": "B2g", "relative_intensity": null, "raman_active": true, "kinetic_energy": "Te 66%, Y 17%"}, {"frequency_cm-1": 43, "symmetry": "B2g", "relative_intensity": null, "raman_active": true, "kinetic_energy": "In 81%, Te 16%"}, {"frequency_cm-1": 45, "symmetry": "Au", "relative_intensity": null, "raman_active": false, "kinetic_energy": "Te 71%, Y 26%"}, {"frequency_cm-1": 46, "symmetry": "Ag", "relative_intensity": null, "raman_active": true, "kinetic_energy": "In 52%, Te 31%, Zn 16%"}, {"frequency_cm-1": 47, "symmetry": "B2g", "relative_intensity": null, "raman_active": true, "kinetic_energy": "In 67%, Te 25%"}, {"frequency_cm-1": 48, "symmetry": "B3u (∥ a)", "relative_intensity": 0, "raman_active": false, "kinetic_energy": "Te 67%, Zn 23%"}, {"frequency_cm-1": 48, "symmetry": "B3g", "relative_intensity": null, "raman_active": true, "kinetic_energy": "Te 71%, Y 26%"}, {"frequency_cm-1": 52, "symmetry": "B3u (∥ a)", "relative_intensity": 14, "raman_active": false, "kinetic_energy": "Te 54%, In 34%"}, {"frequency_cm-1": 56, "symmetry": "Au", "relative_intensity": null, "raman_active": false, "kinetic_energy": "Te 64%, Zn 34%"}, {"frequency_cm-1": 58, "symmetry": "Ag", "relative_intensity": null, "raman_active": true, "kinetic_energy": "Te 54%, In 32%"}, {"frequency_cm-1": 58, "symmetry": "B3g", "relative_intensity": null, "raman_active": true, "kinetic_energy": "Te 60%, Zn 29%"}, {"frequency_cm-1": 59, "symmetry": "B1u (∥ c)", "relative_intensity": 2, "raman_active": false, "kinetic_energy": "Te 70%, Zn 23%"}, {"frequency_cm-1": 63, "symmetry": "B1u (∥ c)", "relative_intensity": 20, "raman_active": false, "kinetic_energy": "In 71%, Te 25%"}, {"frequency_cm-1": 63, "symmetry": "B2g", "relative_intensity": null, "raman_active": true, "kinetic_energy": "Te 65%, Zn 27%"}, {"frequency_cm-1": 63, "symmetry": "B1g", "relative_intensity": null, "raman_active": true, "kinetic_energy": "Te 63%, Zn 24%"}, {"frequency_cm-1": 64, "symmetry": "B2u (∥ b)", "relative_intensity": 0, "raman_active": false, "kinetic_energy": "Te 62%, Zn 28%"}, {"frequency_cm-1": 64, "symmetry": "Ag", "relative_intensity": null, "raman_active": true, "kinetic_energy": "In 46%, Te 43%"}, {"frequency_cm-1": 67, "symmetry": "B1u (∥ c)", "relative_intensity": 6, "raman_active": false, "kinetic_energy": "Te 64%"}, {"frequency_cm-1": 72, "symmetry": "B3u (∥ a)", "relative_intensity": 1, "raman_active": false, "kinetic_energy": "In 74%, Te 18%"}, {"frequency_cm-1": 76, "symmetry": "B2g", "relative_intensity": null, "raman_active": true, "kinetic_energy": "Te 53%, In 30%"}, {"frequency_cm-1": 77, "symmetry": "B3u (∥ a)", "relative_intensity": 4, "raman_active": false, "kinetic_energy": "Te 54%, Y 23%"}, {"frequency_cm-1": 79, "symmetry": "Ag", "relative_intensity": null, "raman_active": true, "kinetic_energy": "Te 63%, Y 23%"}, {"frequency_cm-1": 90, "symmetry": "B2u (∥ b)", "relative_intensity": 0, "raman_active": false, "kinetic_energy": "Te 100%"}, {"frequency_cm-1": 91, "symmetry": "Au", "relative_intensity": null, "raman_active": false, "kinetic_energy": "Te 99%"}, {"frequency_cm-1": 92, "symmetry": "B3g", "relative_intensity": null, "raman_active": true, "kinetic_energy": "Te 98%"}, {"frequency_cm-1": 93, "symmetry": "B1g", "relative_intensity": null, "raman_active": true, "kinetic_energy": "Te 100%"}, {"frequency_cm-1": 102, "symmetry": "B1u (∥ c)", "relative_intensity": 0, "raman_active": false, "kinetic_energy": "Te 96%"}, {"frequency_cm-1": 103, "symmetry": "B2g", "relative_intensity": null, "raman_active": true, "kinetic_energy": "Te 96%"}, {"frequency_cm-1": 112, "symmetry": "B1u (∥ c)", "relative_intensity": 0, "raman_active": false, "kinetic_energy": "Te 76%, Y 16%"}, {"frequency_cm-1": 112, "symmetry": "Ag", "relative_intensity": null, "raman_active": true, "kinetic_energy": "Te 98%"}, {"frequency_cm-1": 113, "symmetry": "B2g", "relative_intensity": null, "raman_active": true, "kinetic_energy": "Te 74%, Y 16%"}, {"frequency_cm-1": 114, "symmetry": "B3u (∥ a)", "relative_intensity": 0, "raman_active": false, "kinetic_energy": "Te 97%"}, {"frequency_cm-1": 123, "symmetry": "B3u (∥ a)", "relative_intensity": 0, "raman_active": false, "kinetic_energy": "Te 96%"}, {"frequency_cm-1": 125, "symmetry": "Ag", "relative_intensity": null, "raman_active": true, "kinetic_energy": "Te 98%"}, {"frequency_cm-1": 129, "symmetry": "B2u (∥ b)", "relative_intensity": 100, "raman_active": false, "kinetic_energy": "Y 70%, Te 26%"}, {"frequency_cm-1": 130, "symmetry": "B1u (∥ c)", "relative_intensity": 0, "raman_active": false, "kinetic_energy": "Te 99%"}, {"frequency_cm-1": 130, "symmetry": "B3g", "relative_intensity": null, "raman_active": true, "kinetic_energy": "Y 72%, Te 27%"}, {"frequency_cm-1": 130, "symmetry": "B1g", "relative_intensity": null, "raman_active": true, "kinetic_energy": "Y 72%, Te 28%"}, {"frequency_cm-1": 130, "symmetry": "Au", "relative_intensity": null, "raman_active": false, "kinetic_energy": "Y 73%, Te 27%"}, {"frequency_cm-1": 131, "symmetry": "B2g", "relative_intensity": null, "raman_active": true, "kinetic_energy": "Te 99%"}, {"frequency_cm-1": 133, "symmetry": "B1u (∥ c)", "relative_intensity": 2, "raman_active": false, "kinetic_energy": "Y 52%, Te 29%, Zn 20%"}, {"frequency_cm-1": 133, "symmetry": "Au", "relative_intensity": null, "raman_active": false, "kinetic_energy": "Zn 63%, Te 37%", "motion": "stretches Zn–Te"}, {"frequency_cm-1": 134, "symmetry": "B3g", "relative_intensity": null, "raman_active": true, "kinetic_energy": "Zn 62%, Te 37%", "motion": "stretches Zn–Te"}, {"frequency_cm-1": 134, "symmetry": "B2g", "relative_intensity": null, "raman_active": true, "kinetic_energy": "Y 46%, Te 32%, Zn 21%"}, {"frequency_cm-1": 134, "symmetry": "B1g", "relative_intensity": null, "raman_active": true, "kinetic_energy": "Zn 63%, Te 37%", "motion": "stretches Zn–Te"}, {"frequency_cm-1": 135, "symmetry": "B2u (∥ b)", "relative_intensity": 8, "raman_active": false, "kinetic_energy": "Zn 59%, Te 38%", "motion": "stretches Zn–Te"}, {"frequency_cm-1": 139, "symmetry": "B3u (∥ a)", "relative_intensity": 95, "raman_active": false, "kinetic_energy": "Y 47%, Te 27%, Zn 26%"}, {"frequency_cm-1": 139, "symmetry": "Ag", "relative_intensity": null, "raman_active": true, "kinetic_energy": "Y 47%, Te 28%, Zn 25%"}, {"frequency_cm-1": 154, "symmetry": "Ag", "relative_intensity": null, "raman_active": true, "kinetic_energy": "Y 55%, Te 37%"}, {"frequency_cm-1": 154, "symmetry": "B3u (∥ a)", "relative_intensity": 4, "raman_active": false, "kinetic_energy": "Y 53%, Te 38%"}, {"frequency_cm-1": 168, "symmetry": "B2g", "relative_intensity": null, "raman_active": true, "kinetic_energy": "Y 73%, Te 17%"}, {"frequency_cm-1": 169, "symmetry": "Ag", "relative_intensity": null, "raman_active": true, "kinetic_energy": "Zn 68%, Te 30%", "motion": "stretches Zn–Te"}, {"frequency_cm-1": 170, "symmetry": "B3u (∥ a)", "relative_intensity": 0, "raman_active": false, "kinetic_energy": "Zn 69%, Te 29%", "motion": "stretches Zn–Te"}, {"frequency_cm-1": 172, "symmetry": "B1u (∥ c)", "relative_intensity": 7, "raman_active": false, "kinetic_energy": "Y 49%, Zn 27%, Te 24%"}, {"frequency_cm-1": 176, "symmetry": "B1u (∥ c)", "relative_intensity": 0, "raman_active": false, "kinetic_energy": "Zn 49%, Te 26%, Y 25%", "motion": "stretches Zn–Te"}, {"frequency_cm-1": 179, "symmetry": "B2g", "relative_intensity": null, "raman_active": true, "kinetic_energy": "Zn 68%, Te 29%", "motion": "stretches Zn–Te"}, {"frequency_cm-1": 191, "symmetry": "B3u (∥ a)", "relative_intensity": 0, "raman_active": false, "kinetic_energy": "Zn 43%, Y 31%, Te 26%", "motion": "stretches Zn–Te"}, {"frequency_cm-1": 194, "symmetry": "B1u (∥ c)", "relative_intensity": 38, "raman_active": false, "kinetic_energy": "Zn 42%, Y 31%, Te 25%", "motion": "stretches Zn–Te"}, {"frequency_cm-1": 195, "symmetry": "Ag", "relative_intensity": null, "raman_active": true, "kinetic_energy": "Zn 42%, Y 31%, Te 25%", "motion": "stretches Zn–Te"}, {"frequency_cm-1": 206, "symmetry": "B2g", "relative_intensity": null, "raman_active": true, "kinetic_energy": "Zn 36%, Y 35%, Te 29%", "motion": "stretches Zn–Te"}]}, "structure": {"cell": {"a": 11.464, "b": 4.308, "c": 14.998}, "sites": [["Y", "4c", 0.0162, 0.25, 0.2458], ["Zn", "4c", 0.2376, 0.25, 0.7157], ["In", "4c", 0.2739, 0.25, 0.0056], ["Te", "4c", 0.0469, 0.25, 0.6156], ["Te", "4c", 0.264, 0.25, 0.3264], ["Te", "4c", 0.4202, 0.25, 0.6086]], "relaxed_in": "r²SCAN+rVV10", "starting_structure": "a calculated one from the Open Quantum Materials Database"}, "ground_state": {"method": "r²SCAN+rVV10", "program": "dft", "energy_above_hull_meV_per_atom": 36, "magnetic_order": "none"}, "notes_on_the_results": {"notes": ["The second strongest line, at 139 cm⁻¹, is 95% as strong as the strongest, so a small error could make them change places.", "The Born charges, as means over directions and each element's atoms, are 3.70 for Y, 1.83 for Zn, 2.63 for In and −2.72 for Te. A line's dipole needn't follow from the mean Born charges, since their principal values run from 2.50 to 4.45 for Y and from −3.24 to −1.68 for Te.", "The lowest vibration at Γ, at 15 cm⁻¹, is too near zero to tell whether the crystal would distort."]}, "run_times": {"this_property": ["r²SCAN+rVV10 finite-difference Γ-point phonons with their ground state, 2 runs (24 atoms): 9.4 min (40 k-points) and 25 min (144 k-points) on 16 vCPUs (Intel Xeon).", "r²SCAN DFPT permittivity and Born charges with their ground state (24 atoms, 40 k-points, 120-point k-mesh for the density and further k-points of its own for the field's response): 6.5 min on 16 vCPUs (Intel Xeon).", "Together these used 11 vCPU-hours."]}}